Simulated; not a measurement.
{"formula": "NiCu2", "space_group": "Cm", "property": "orbital make-up of the electronic states", "method": {"name": "r²SCAN, with Löwdin's projections of the states", "program": "our DFT code", "known_error": "In our tests on 61 crystals, our DFT code and VASP agreed within 0.05 eV on a centre and 1 point on a share nine times in ten, but another choice of orbitals often changes a share by 10 to 60% of itself, and typically moves a centre by 0.1 eV, or by 0.3 for an early metal's d and 0.7 for a metal's p."}, "notes": ["Our DFT code projects the states on free atoms' orbitals, made orthogonal by Löwdin's method, and our own script averages over energy, so counts and shares are approximate.", "A shell's centre is the mean energy of the middle 80% of its filled states, over all its element's atoms, and its marks are the means around their 10% and 90% points. Its count includes its share of the bonds, so a formally empty shell has one too.", "Energies are from the Fermi level, and states are counted down to −12 eV. A shell may have gaps between its marks, so its centre is a mean and needn't be a level. Weight in a distant band can pull a mark far out, and the centre too.", "Densities of states are of both spins, and are converged to about 5%, except beside narrow peaks and in dips. Those at the Fermi level are averaged over about 0.1 eV, so beside a steep edge they take in its tail.", "The rest of the states lies in shells that aren't named, such as most elements' outer s, or in no orbital, as between the atoms. Most metals' empty p shells aren't projected on, so their neighbours' counts and shares take in part of that weight."], "caution": "The crystal's structure or ground state is in some doubt; see the notes after the results.", "structure": {"cell": {"a": 9.303, "b": 2.489, "c": 5.963, "beta": 106.02}, "sites": [["Ni", "2a", 0, 0, 0], ["Ni", "2a", 0.3386, 0, 0.6753], ["Cu", "2a", 0.0584, 0, 0.6164], ["Cu", "2a", 0.3925, 0, 0.2818], ["Cu", "2a", 0.6697, 0, 0.3375], ["Cu", "2a", 0.7239, 0, 0.9476]], "relaxed_in": "r²SCAN", "starting_structure": "a calculated one from the Alexandria database"}, "values": {"filled_shells": {"Ni 3d": {"electrons_per_atom": 8.9, "centre_eV": -1.61, "lower_mark_eV": -3.8, "upper_mark_eV": -0.5}, "Cu 3d": {"electrons_per_atom": 9.8, "centre_eV": -2.98, "lower_mark_eV": -4.5, "upper_mark_eV": -1.4}}, "states_at_the_fermi_level_per_eV_per_atom": 0.53, "mean_states_per_eV_per_atom_in_ranges_from_the_fermi_level": {"−1.5 to 0 eV": 1.61, "−0.3 to 0 eV": 0.61, "0 to 0.3 eV": 0.5, "0 to 1.5 eV": 0.36}, "shares_at_the_fermi_level_percent": {"Ni 3d": 64, "Cu 3d": 13, "the rest": 23}, "states_at_the_fermi_level_per_eV_per_atom_of_its_element": {"Ni 3d": 1.02, "Cu 3d": 0.1}}, "ground_state": {"method": "r²SCAN", "program": "our DFT code", "energy_above_hull_meV_per_atom": 42, "magnetic_order": "ferromagnetic", "kind_of_order_is_decided_in_this_method": false}, "notes_on_the_results": {"notes": ["Within 1.5 eV of the Fermi level the density of states, per eV and atom and averaged over about 0.1 eV, is highest (2.28) at −0.75 eV. Within 1.5 eV of the Fermi level it is lowest (0.26) at the upper end of that range.", "The remaining notes are on the crystal's structure and ground state.", "Another structure of this formula, one from Alexandria in space group P-3m1, lies 21 meV per atom below the crystal.", "The magnetic order is undecided, since the lowest states are too close to rank with confidence. DFT often gives a metal weak moments that the real one lacks, so this one's may not be real."]}, "run_times": {"this_property": ["Our DFT code, r²SCAN single point with density of states (6 atoms, 1,350 k-points, 8,748-point k-mesh for the density of states, spin-polarised): 5.6 min on 16 vCPUs (Intel Xeon)."]}}